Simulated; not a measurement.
{"material": "amorphous Sn₇₆Zn₁₃Ge₁₁ oxide", "nominal_atomic_percent": {"Ge": 3.83, "O": 65.16, "Sn": 26.48, "Zn": 4.53}, "how_its_cells_were_made": "The learned potential PET-MAD-S 1.6 cooled 6 melts of about 100 atoms (starting temperature 3300 to 3900 K) at 73 to 85 K/ps, with its pressure corrected to DFT's, to 45% of their starting temperature, and then to 300 K in a few ps. VASP, in r²SCAN+rVV10 without spin, then relaxed each glass's atoms and volume at 0 K. Springs kept the hot anions from pairing. So fast a quench leaves more disorder than a real glass has, and the composition may really crystallise or unmix.", "cell": "Number 6 of 6. One cell's values scatter about the glass's.", "atoms_in_the_cell": {"Ge": 4, "O": 66, "Sn": 27, "Zn": 4}, "structure": {"method": "A learned potential's quench, last relaxed in r²SCAN+rVV10 by our DFT code.", "cubic_cell_side_angstrom": 10.83, "positions_angstrom": {"Ge": [[7.36, 4.89, 2.6], [0.86, 2.8, 0.53], [9.77, 5.29, 0.8], [1.73, 4.8, 4.81]], "O": [[1.09, 7.78, 0.3], [0.16, 4.16, 4.13], [10.01, 6.4, 2.09], [10.65, 6.94, 8.33], [2.56, 3.17, 4.85], [8.24, 9.22, 3.39], [9.89, 7.73, 5.15], [10.31, 10.23, 1.32], [6.01, 9.8, 9.01], [8.39, 4.17, 1.22], [2.92, 0.7, 5.41], [5.61, 4.65, 9.67], [7.67, 8.05, 0.05], [7.04, 4.04, 7.51], [8.18, 10.69, 10.16], [4.4, 0.9, 7.8], [1.29, 2.32, 2.1], [2.13, 7.35, 6.74], [9.78, 3.84, 8.64], [4.85, 6.58, 7.15], [0.94, 9.58, 6.53], [4.13, 2.21, 3.08], [9.48, 10.54, 5.34], [4.62, 2.38, 9.81], [3.48, 5.41, 4.63], [8.6, 8.93, 7.6], [0.44, 4.5, 0.44], [1.66, 1.15, 7.94], [4.56, 9.08, 6.38], [5.46, 7.77, 3.35], [1.42, 4.74, 6.61], [10.51, 9.19, 9.41], [2.66, 10.64, 2.51], [3.01, 8.95, 9.05], [3.17, 8.31, 4.3], [2.09, 2.68, 10.1], [9.08, 5.37, 6.14], [4.94, 7.4, 9.99], [2.62, 5.84, 9.42], [3.69, 3.8, 7.79], [10.13, 2.0, 0.06], [5.91, 5.26, 5.08], [8.94, 5.95, 10.24], [6.02, 3.75, 2.76], [8.58, 4.24, 3.77], [8.11, 2.27, 5.64], [10.59, 2.52, 6.34], [6.88, 10.49, 6.28], [0.43, 1.05, 4.32], [0.59, 9.12, 3.36], [3.29, 8.46, 1.4], [7.16, 1.72, 8.43], [6.67, 1.58, 0.91], [4.3, 0.37, 0.29], [5.19, 2.39, 5.87], [1.02, 6.37, 4.27], [7.82, 6.47, 3.43], [3.79, 4.07, 1.04], [7.36, 6.8, 8.44], [5.97, 9.44, 1.56], [6.5, 6.07, 1.4], [9.05, 1.46, 2.91], [1.49, 0.03, 10.61], [6.83, 7.59, 5.76], [5.3, 10.65, 3.96], [9.62, 0.75, 8.1]], "Sn": [[2.95, 7.49, 10.53], [8.25, 8.96, 5.52], [9.78, 5.98, 4.07], [6.25, 10.61, 0.04], [10.26, 0.13, 10.19], [4.93, 2.47, 1.25], [6.65, 6.21, 10.24], [4.88, 0.21, 5.84], [9.87, 10.48, 3.31], [2.31, 1.45, 3.62], [8.72, 2.69, 7.45], [0.24, 0.56, 6.51], [7.09, 5.81, 6.65], [9.65, 2.63, 4.45], [10.56, 5.2, 7.51], [9.08, 7.79, 9.28], [7.18, 7.94, 2.18], [1.38, 9.41, 1.44], [7.69, 10.64, 8.1], [4.79, 8.39, 8.19], [5.49, 2.79, 7.94], [3.03, 0.81, 9.47], [4.75, 3.72, 4.41], [3.61, 4.17, 9.9], [1.28, 8.2, 5.09], [4.28, 9.39, 2.88], [4.72, 7.19, 5.13]], "Zn": [[8.49, 2.2, 1.23], [2.7, 2.32, 6.72], [1.19, 8.47, 8.14], [3.01, 5.75, 7.39]]}}, "density": {"method": "The volume that VASP's r²SCAN+rVV10 gave after the learned potential's quench.", "known_error": "It was 4% from the measured density (root mean square) in 45 oxide glasses and dense films.", "g_per_cm3": 6.29}, "thermal_conductivity": {"method": "Calculated by the harmonic theory of Allen and Feldman, in r²SCAN+rVV10 without spin, by our plane-wave PAW DFT code. That relaxed the cell's atoms again at its volume, to 0.003 eV/Å, and found its force constants by perturbation theory, at 500 eV and Γ. They were interpolated to 4×4×4 wavevectors, with the long-ranged forces of the Born charges. A mode's diffusivity sums its couplings to the others by the heat flux, and we gave that sum's delta function a Gaussian's standard deviation of 1.1 meV, which is four spacings of the lower half of the modes. The modes have Bose–Einstein statistics, and the structure is frozen at every temperature. Anharmonicity, the long free paths of sound waves, any electrons' heat and a film's interfaces are left out.", "known_error": "It usually reads low, and it failed its check on films. For about 55 bulk oxide glasses at room temperature, it gave a median 0.8 of the measured value, and 0.65 to 1.1 for eight in ten. About a quarter of those were measured as diffusivities, which we multiplied by our own heat capacities. For 19 oxide and nitride films the median was 0.8 too, but that range was 0.5 to 1.6, and it predicted the changes between one laboratory's films no better than assuming none. In–Zn and In–Ga–Zn oxides read 0.45 to 0.75, and no oxide of Hf or Zr could be checked. Other temperatures are nearly unchecked, and the cold values can be much lower still, as Si₃N₄'s was at 100 K.", "at_300_k_w_per_m_k": 0.814, "along_x_y_and_z_at_300_k_w_per_m_k": [0.805, 0.841, 0.797], "by_temperature_w_per_m_k": {"100 K": 0.432, "150 K": 0.583, "200 K": 0.688, "250 K": 0.762, "300 K": 0.814, "400 K": 0.879, "500 K": 0.914, "600 K": 0.936}}, "dielectric_response": {"method": "Perturbation theory in r²SCAN+rVV10 by our DFT code, on a shifted 2×2×2 mesh, with the ions' part from the harmonic modes at Γ. One soft mode can dominate that part in a cell.", "known_error": "These weren't themselves checked against measurements. In 356 oxide cells both constants were a median 2% above those of a method in VASP, whose static constant erred by about 25% against measured oxides. That one was 1.6 to 1.8 times too high for five of nine films with much La or Zr, and only 0.4 to 0.6 of the four highest measured constants, those of Nb₂O₅, SrTa₂O₆, LaLuO₃ and a bismuth borate.", "electronic_dielectric_constant": 4.22, "static_dielectric_constant": 13.5, "mean_born_charges_e": {"Ge": 3.66, "O": -2.04, "Sn": 4.12, "Zn": 2.28}}, "run_times": ["r²SCAN+rVV10 relaxation, perturbation theory with a field and Allen–Feldman sums in our DFT code (101 atoms): 667 s on 16 vCPUs (AMD EPYC)."]}